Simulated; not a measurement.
{"formula": "BiCrO3", "space_group": "Pnma", "property": "surface energy and band edges", "of": {"face": "(0 0 1)", "termination": "2 O, with O at 0.61 Å beneath it as cut"}, "method": {"name": "r²SCAN+U (U = 1 eV on Cr) on a slab, with HSE06 for the band edges that are marked so", "program": "dft", "known_error": "Magnets with a gap are untested, and on ten faces of other crystals ionisation energies were on average 0.8 eV too low in r²SCAN and 0.4 eV off in HSE06, and up to 1.7 and 1.1 too low. No slab in those tests had a U."}, "notes": ["Those differ slightly, which adds to the error of any difference between the runs, and can by itself fail a check.", "The slab was started in the crystal's magnetic order, and no other was tried at the face.", "The band edges are the crystal's own, and leave out the face's states in the gap.", "The moments are sizes, for each element's outermost atoms, however deep those lie. Each is within a sphere whose radius is about 0.4 of its atom's shortest bond, so a change in that bond at the face changes the value by that alone.", "The cut breaks 13.9 Bi–O (2.30 to 2.65 Å) and 9.3 Cr–O (2.01 Å) bonds per nm², for the two new faces together.", "With a U, the d or f electrons at a face may have several states, and no other was sought.", "The slab is bare and stoichiometric. A learned potential (PET-OMat) chose its cut and starting positions, from which r²SCAN+U relaxed it, with its middle held. A reconstruction may have been missed.", "The remaining notes are on the crystal's structure and ground state.", "The measured crystal that matches it was made under high pressure, and may be only metastable at normal pressure.", "In our tests on oxides, the gap in r²SCAN with a U missed measured ones by 0.5 eV on average, and was about as often too wide as too narrow.", "With spin–orbit coupling a gap in r²SCAN+U is usually too narrow, so it needn't be nearer the real one than the gap without.", "r²SCAN+U can choose the wrong magnetic order, or give one to a crystal that really has none."], "values": {"surface_energy_J_per_m2": 1.18, "ionisation_energy_eV": 4.6, "electron_affinity_eV": 2.17, "ionisation_energy_hse06_eV": 5.14, "electron_affinity_hse06_eV": 1.84, "gap_at_face_eV": 1.52, "empty_surface_states_below_conduction_bottom_eV": 0.91, "tensile_surface_stress_averaged_over_directions_N_per_m": 0.8, "outer_atoms_move_out_from_slab_middle_A": {"O": -0.27}, "moment_within_spheres_of_topmost_atoms_μB": {"Cr": 2.27}, "their_moment_within_spheres_in_the_crystal_μB": {"Cr": 2.41}}, "structure": {"cell": {"a": 5.574, "b": 7.741, "c": 5.404}, "sites": [["Bi", "4c", 0.0479, 0.25, 0.4921], ["Cr", "4a", 0, 0, 0], ["O", "4c", 0.4764, 0.25, 0.5879], ["O", "8d", 0.2033, 0.5425, 0.6999]], "relaxed_in": "r²SCAN+U (U = 1 eV on Cr)", "starting_structure": "a measured one from the Crystallography Open Database", "slab": {"atoms": 60, "thickness_A": 16.2, "surface_cell": {"a": 5.57, "b": 7.74, "gamma": 90.0}}}, "ground_state": {"method": "r²SCAN+U", "program": "dft", "energy_above_hull_meV_per_atom": 20, "magnetic_order": "antiferromagnetic"}, "notes_on_the_results": {"notes": ["The values leave out spin–orbit coupling, which takes the crystal's gap from 2.43 to 1.95 eV, and can move both band edges."]}, "run_times": {"this_property": ["The learned potential PET-OMat, first guess at the structure, which DFT may not use (20 atoms): 7 s on 4 vCPUs (Intel Xeon).", "The learned potential PET-OMat, screening and relaxations of candidate slabs, 4 runs: from 72 s (at most 96 atoms, 1 face) to 5.7 min (at most 96 atoms, 11 faces) on 16 vCPUs (AMD EPYC), summing to 13 min.", "r²SCAN+U relaxation in a fixed cell, 6 runs (9 k-points, spin-polarised, cell with vacuum): from 42 s (40 atoms, 6 steps) to 3.2 min (60 atoms, 7 steps) on 16 vCPUs (AMD EPYC), summing to 9.1 min.", "r²SCAN+U single point, 14 runs (spin-polarised): from 13 s (20 atoms, 60 k-points) to 4.3 min (60 atoms, 16 k-points, cell with vacuum) on 16 vCPUs (AMD EPYC), summing to 14 min.", "r²SCAN+U single point with band energies, 3 runs (60 atoms, spin-polarised, cell with vacuum): from 2.6 min (16 k-points, bands at 28 k-points) to 3.6 min (12 k-points, bands at 22 k-points) on 16 vCPUs (AMD EPYC), summing to 9.8 min.", "r²SCAN+U single point with band energies (20 atoms, 32 k-points, bands at 1 k-point, spin-polarised): 28 s on 4 vCPUs (AMD EPYC).", "HSE06 single point with band energies (20 atoms, 32 k-points, bands at 3 k-points, spin-polarised): 74 s on 16 vCPUs (AMD EPYC).", "HSE06 single point, 3 runs (40 atoms, spin-polarised, cell with vacuum): from 19 min (6 k-points) to 32 min (9 k-points) on 16 vCPUs (AMD EPYC), summing to 76 min.", "r²SCAN+U single point (60 atoms, 100 k-points, spin-polarised, cell with vacuum): 22 min on 32 vCPUs (AMD EPYC).", "Together these used 44 vCPU-hours.", "These runs were for 4 cuts of its faces together."]}}